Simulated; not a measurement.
{"formula": "K3LaTe2O9", "space_group": "P6_3/mmc", "property": "effective masses", "method": {"name": "r²SCAN without spin–orbit coupling or phonons, as the bare bands' conductivity masses, averaged over each edge's carriers at 300 K", "program": "The DFT code and BoltzTraP2 26.3.1", "known_error": "We have no test on bands as narrow as its holes', whose masses depend strongly on the functional, and whose real carriers often hop as small polarons, while in our tests the electrons' masses of 12 semiconductors were 8% off HSE06's."}, "notes": ["A carrier's mass is the harmonic mean over directions.", "The distance to the next band is the least at one k-point, among the states within 0.1 eV of the edge.", "A density-of-states mass gives the effective density of states at 300 K, and can lie under the conductivity mass where a band isn't parabolic.", "The remaining notes are on the crystal's structure and ground state.", "The gap in r²SCAN is typically 20 to 30% too narrow, by our tests."], "values": {"electron_mass_mₑ": 0.65, "electron_masses_by_direction_mₑ": {"in the ab plane": 0.7, "along c": 0.56}, "electron_density_of_states_mass_mₑ": 0.63, "effective_density_of_conduction_states_at_300_K_per_cm3": 1.2e+19, "conduction_bottom_at": "Γ", "distance_to_the_next_conduction_band_eV": 0.38, "hole_mass_mₑ": 4.2, "hole_masses_by_direction_mₑ": {"in the ab plane": 3.6, "along c": 6.2}, "hole_density_of_states_mass_mₑ": 3.6, "effective_density_of_valence_states_at_300_K_per_cm3": 1.7e+20, "valence_top_at": "Γ", "distance_to_the_next_valence_band_eV": 0.0}, "structure": {"cell": {"a": 6.075, "c": 15.1}, "sites": [["K", "2b", 0, 0, 0.25], ["K", "4f", "1/3", "2/3", 0.1172], ["La", "2a", 0, 0, 0], ["Te", "4f", "1/3", "2/3", 0.6561], ["O", "6h", 0.5288, 0.0576, 0.25], ["O", "12k", 0.1794, 0.3588, 0.5946]], "relaxed_in": "r²SCAN", "starting_structure": "a measured one from the Crystallography Open Database"}, "ground_state": {"method": "r²SCAN", "program": "dft", "energy_above_hull_meV_per_atom": 0, "magnetic_order": "none"}, "run_times": {"this_property": ["r²SCAN single point with band energies, 6 runs (30 atoms, 32 k-points): from 9 s (bands at 29 k-points) to 48 s (bands at 320 k-points) on 16 vCPUs (AMD EPYC), summing to 2.5 min.", "BoltzTraP2, band interpolation and Boltzmann transport (30 atoms, 8 bands, 124 irreducible k-points): 9 s on 4 vCPUs (AMD EPYC).", "Together these used 41 vCPU-minutes."]}}